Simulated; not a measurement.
{"formula": "RbCu2(SO4)2(OH)·H2O", "space_group": "Cm", "property": "relaxed structure and formation energy", "method": {"name": "r²SCAN", "program": "dft", "known_error": "On oxides and halides in our tests, it missed measured formation enthalpies by 0.07 eV per atom and volumes by 1% on average. Its competing phases and elements may have used any of our builds. Put on one zero, their energies agreed within 0.13 meV per atom in nine of ten, but about one magnetic run in fifty ended in another state."}, "notes": ["A learned potential took the relaxation's first steps, and DFT finished it. No distortion of lower symmetry was looked for, except any that an order of spins or orbitals brings, so the crystal may be unstable against one.", "The hull is built from a list of measured and predicted phases of these elements, in the same method. Most of those were relaxed by a learned potential and then loosely by DFT, which in a few left the potential's cell as it was.", "In our tests the cohesive energies of 22 transition metals missed by 0.4 eV per atom on average, and a compound carries its elements' errors in proportion.", "A label such as H1 counts that element's sites, in the structure's order.", "Our list of phases has no other structure of this formula, so none was compared.", "The relaxed crystal is itself among the listed phases, one from the Materials Project.", "r²SCAN can choose the wrong magnetic order, or give one to a crystal that really has none."], "caution": "Some of these results are doubtful; see the notes after them.", "structure": {"cell": {"a": 9.086, "b": 6.29, "c": 7.872, "beta": 117.2}, "sites": [["Rb", "2a", 0.0003, 0, -0.0007], ["Cu", "4b", 0.2469, 0.2449, 0.5024], ["H", "2a", 0.1994, 0, 0.709], ["H", "2a", 0.795, 0, 0.2843], ["H", "2a", 0.9705, 0, 0.483], ["S", "2a", 0.4278, 0, 0.2229], ["S", "2a", 0.5713, 0, 0.7761], ["O", "2a", 0.1529, 0, 0.5705], ["O", "2a", 0.322, 0, 0.3202], ["O", "2a", 0.3297, 0, 0.0165], ["O", "2a", 0.6696, 0, 0.9828], ["O", "2a", 0.6779, 0, 0.6795], ["O", "2a", 0.8408, 0, 0.4233], ["O", "4b", 0.0354, 0.3052, 0.282], ["O", "4b", 0.4638, 0.1946, 0.7163]], "relaxed_in": "r²SCAN", "before_relaxation": {"source": "a calculated one from the Materials Project", "space_group": "Cm", "cell": {"a": 9.236, "b": 6.526, "c": 8.011, "beta": 118.21}, "sites": [["Rb", "2a", 0, 0, 0], ["Cu", "4b", 0.245, 0.2493, 0.504], ["H", "2a", 0.1981, 0, 0.706], ["H", "2a", 0.7982, 0, 0.2844], ["H", "2a", 0.9736, 0, 0.4827], ["S", "2a", 0.427, 0, 0.2227], ["S", "2a", 0.571, 0, 0.7773], ["O", "2a", 0.158, 0, 0.5676], ["O", "2a", 0.3226, 0, 0.3166], ["O", "2a", 0.3286, 0, 0.0156], ["O", "2a", 0.6712, 0, 0.9842], ["O", "2a", 0.6764, 0, 0.6834], ["O", "2a", 0.8442, 0, 0.4237], ["O", "4b", 0.035, 0.3103, 0.2799], ["O", "4b", 0.4642, 0.19, 0.7191]]}}, "values": {"formation_energy_eV_per_atom": -1.337, "energy_above_hull_meV_per_atom": 0, "cohesive_energy_eV_per_atom": 4.11, "band_gap_eV": 1.51, "gap_is_direct": false, "least_direct_gap_eV": 1.59, "density_g_per_cm3": 3.65, "volume_Å3_per_atom": 11.12, "magnetic_order": "antiferromagnetic", "kind_of_order_is_decided_in_this_method": true, "net_moment_μB_per_formula_unit": 0.0, "dimensions_of_bonding": 3, "is_polar": true, "nearest_neighbours_Å": {"H–O": 0.97, "S–O": 1.45, "Cu–O": 1.95, "Rb–O": 2.84}, "neighbours": {"Rb": "8 O at 2.84 to 2.95 Å [4 more O at 3.53 to 3.54 Å]", "Cu": "6 O (4 at 1.95 to 2.04 and 2 at 2.39 to 2.41 Å) [CuO₆ octahedron, uneven bonds, angles 85 to 96°]", "H1 and H2": "1 O at 0.97 to 0.98 Å, facing 1 O at 2.11 to 2.15 Å (O–H···O 174°)", "H3": "1 O at 1.05 Å, facing 1 O at 1.48 Å (O–H···O 179°)", "S1 and S2": "4 O at 1.45 to 1.50 Å", "O1": "1 H at 0.97 Å and 2 Cu at 1.95 Å (Cu–O–Cu 104°)", "O2 and O5": "1 S at 1.48 Å, 2 Cu at 2.39 to 2.41 Å and 1 Rb at 2.86 Å", "O3 and O4": "1 S at 1.45 Å and 1 Rb at 2.93 to 2.95 Å", "O6": "2 H at 0.98 and 1.05 Å (109° apart) and 2 Cu at 2.04 Å (Cu–O–Cu 103°)", "O7 and O8": "1 S at 1.50 Å, 1 Cu at 1.95 Å (S–O–Cu 131 to 132°) and 1 Rb at 2.84 Å"}, "shortest_distances_of_other_pairs_Å": {"Cu–Cu": 3.08, "Rb–Cu": 3.87}, "lowest_mixture_of_other_formulas": [{"formula": "Rb2Cu2(SO4)3", "space_group": "P2_12_12_1", "share_of_atoms": 0.377, "formation_energy_eV_per_atom": -1.547, "structure_is_by_analogy": true}, {"formula": "CuSO4·H2O", "space_group": "P-1", "share_of_atoms": 0.321, "formation_energy_eV_per_atom": -1.187, "structure_is_from": "the Materials Project"}, {"formula": "Rb2Cu(SO4)2·6H2O", "space_group": "P2_1/c", "share_of_atoms": 0.246, "formation_energy_eV_per_atom": -1.321, "structure_is_from": "the Materials Project"}, {"formula": "CuO", "space_group": "C2/c", "share_of_atoms": 0.056, "formation_energy_eV_per_atom": -0.771, "structure_is_from": "the Materials Project"}], "energy_above_that_mixture_meV_per_atom": -4}, "notes_on_the_results": {"notes": ["Through its 6 O, Cu shares edges with 2 Cu, and corners with 4 S. Through its 4 O, each S shares corners with 4 Cu. That count leaves out Rb.", "The formation energy is relative to bcc Rb, fcc Cu, H₂ molecules, orthorhombic S₈ and O₂ molecules.", "The band gap is indirect, from the zone-boundary point k = (0, 0, 0.5) to the zone-boundary point k = (0.5, 0.5, 0). The least direct gap lies at the zone-boundary point k = (0, 0, 0.5). Here k is in the reciprocal axes of the conventional cell.", "Without a U, the gap in r²SCAN of a compound with moments on an open d shell can be several times too narrow."]}, "run_times": {"relaxation_and_ground_state": ["The learned potential PET-MAD, first guess at the structure, which DFT may not use (18 atoms): 22 s on 4 vCPUs (Intel Xeon).", "r²SCAN single point, 6 runs (18 atoms): from 17 s (48 k-points, light settings) to 34 s (60 k-points, spin-polarised, light settings) on 4 vCPUs (Intel Xeon), summing to 2.8 min.", "r²SCAN single point, 11 runs (spin-polarised): from 11 s (36 atoms, 24 k-points, light settings) to 47 s (18 atoms, 192 k-points) on 16 vCPUs (Intel Xeon), summing to 3.7 min.", "r²SCAN relaxation (18 atoms, 48 k-points, spin-polarised, 8 steps): 25 s on 16 vCPUs (Intel Xeon).", "r²SCAN single point with band energies, 2 runs (18 atoms, 192 k-points, spin-polarised): 81 s (bands at 95 k-points) and 2.0 min (bands at 190 k-points) on 16 vCPUs.", "Together these used 2.2 vCPU-hours."]}}